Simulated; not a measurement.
{"formula": "Ag5AuF4", "space_group": "Cm", "property": "lattice thermal conductivity", "of": {"temperature_K": 600}, "method": {"name": "the phonons' Boltzmann equation with three-phonon, four-phonon and isotope scattering, and wave-like tunnelling between branches, on forces from r²SCAN", "program": "The DFT code, phono3py 4.13 and FourPhonon 1.3, with our own scripts for the force constants", "known_error": "In our tests near 300 K, some in PBEsol, crystals that were too anharmonic for this method or had imaginary modes came out at 0.3 to 4 times the measured value."}, "notes": ["Ag and Au are ordered here on sites with like surroundings, over which a real sample may mix them at random. The conductivity is the ordered model's. Scattering by disorder is left out, so the disordered alloy's may be several times lower, above all where it mixes unlike masses.", "An element's sites are numbered in the order in which the structure lists them.", "Wavevectors q are in the reciprocal axes of the conventional cell. After ≡ comes the shortest equivalent one.", "The values leave out spin–orbit coupling.", "The remaining notes are on the crystal's structure and ground state.", "r²SCAN puts Cu's and Ag's filled d levels too high, so such a compound's gap is typically 1 to 2 eV too narrow, and can close."], "caution": "Some of these results are doubtful; see the notes after them.", "structure": {"cell": {"a": 6.188, "b": 10.458, "c": 5.45, "beta": 113.61}, "sites": [["Ag", "2a", 0, 0, 0], ["Ag", "4b", 0.0274, 0.1349, 0.4536], ["Ag", "4b", 0.1131, 0.3658, 0.9967], ["Au", "2a", 0.6495, 0, 0.4417], ["F", "4b", 0.2151, 0.1606, 0.9241], ["F", "4b", 0.4183, 0.1554, 0.5295]], "relaxed_in": "r²SCAN", "starting_structure": "a calculated one from the Alexandria database"}, "values": {"conductivity_W_per_m_K": null}, "ground_state": {"method": "r²SCAN", "program": "dft", "energy_above_hull_meV_per_atom": 36, "magnetic_order": "none"}, "notes_on_the_results": {"notes": ["The conductivity isn't settled, since in displacements as large as thermal motion's at 600 K the cubic forces are 47.1% of the harmonic ones, and we trust force constants of the lattice at rest only up to 30%. The fitted force constants give no imaginary phonon.", "Its phonons' widths are on average 21.0% of their frequencies, counting none as over 100%, where we trust this perturbation theory only up to 8%. The solution itself came to 0.65 W/(m K), as a mean over directions. That and the figures below may be far off, and count as no values. In our tests, crystals that were too anharmonic mostly came out at 0.4 to 0.9 times their measured conductivities, but CuI at 4 times. The force constants were fitted to the forces in 142 randomly displaced supercells, with Born charges found by perturbation theory with r²SCAN.", "By direction, the solution came to 0.76 W/(m K) along a, 0.59 along b and 0.57 along c, and its principal values are 0.57, 0.59 and 0.80. The lowest lies 1° from c.", "The heat capacity is 2.53 MJ/(m³ K). In displacements as large as classical thermal motion's, the cubic forces are 47% of the harmonic ones. The strongest bonds set that figure, which says little of a loosely held atom. Over all the modes, most of which carry little heat, the phonons' widths are on average 21.0% of their frequencies. Four-phonon collisions make 25% of the scattering of those that carry the heat.", "Half of the heat is carried by phonons below 31 cm⁻¹, and nine tenths below 123, in a spectrum that reaches 343. Half is carried by free paths of over 1.9 nm, in modes that hold 1.9% of the heat capacity. Half is carried by phonons that are faster than 1.3 km/s, and half by those that live longer than 1.6 ps. These medians follow whichever modes still carry the heat, so more scattering can raise them.", "By frequency, in steps of 20 cm⁻¹ from zero, the shares of the heat are 24, 39, 14, 4, 4, 4, 3, 2 and 1%, with 5% above 180. By branch, counted from the lowest at each wavevector, the first 6 carry 20, 23, 9, 20, 4 and 3%, and the other 24 together 20%.", "These are the 8 modes with the largest shares of the heat on this mesh of 990 wavevectors, each with its number of equivalent wavevectors, its frequency, speed and lifetime, and their joint share: branch 4 at q = (1/9, 0, 0), ×2, 26 cm⁻¹, 3.9 km/s, 5.9 ps, 3.0%; branch 4 at q = (1/9, 0, −1/11), ×2, 24 cm⁻¹, 3.7 km/s, 5.8 ps, 2.7%; branch 2 at q = (1/9, 0, 0), ×2, 11 cm⁻¹, 1.9 km/s, 15 ps, 1.9%; branch 4 at q = (1/9, 1/5, 0), ×4, 32 cm⁻¹, 3.3 km/s, 2.8 ps, 1.8%; branch 2 at q = (0, 1/5, 0), ×2, 9 cm⁻¹, 1.3 km/s, 25 ps, 1.6%; branch 4 at q = (0, 1/5, 1/11), ×4, 29 cm⁻¹, 2.9 km/s, 2.8 ps, 1.3%; branch 2 at q = (1/9, 1/5, 0), ×4, 14 cm⁻¹, 1.5 km/s, 9.2 ps, 1.3%; branch 2 at q = (1/9, 0, −1/11), ×2, 10 cm⁻¹, 1.8 km/s, 12 ps, 1.3%. The modes nearest Γ also stand for the longer waves that the mesh misses, so their shares, and those of the lowest frequencies, depend on the mesh. The four-phonon rates are sampled at random, so the lifetime and share of a mode that is scattered mostly that way can be far off.", "It would be 16% higher without four-phonon scattering, the same with one isotope of each element, and 1% lower by relaxation times, which treat every collision as resisting the flow. Tunnelling between modes gives 57% of it, or 0.37 W/(m K), which is left out of the shares of the heat above. Our own correction for the longest sound waves, which phono3py's mesh samples poorly, gives 5% of the conductivity. In grains of 100 nm, whose walls scatter every phonon, it is 0.64 W/(m K), or 98% as much. That includes 0.37 W/(m K) of tunnelling, which was calculated again with the walls' scattering added to the modes' widths. Of the heat in those grains, tunnelling aside, half is carried below 32 cm⁻¹ and nine tenths below 129, and the lowest three branches carry 52%. With tunnelling, the conductivity within such a grain is 0.74 W/(m K) along a, 0.58 along b and 0.55 along c. Tunnelling isn't calculated again for the mean values without four-phonon scattering and with one isotope of each element, but is held at 0.37 W/(m K).", "By the fitted force constants, the lowest optical mode at Γ is 20 cm⁻¹, with 90% of its kinetic energy on Ag (48% on Ag3 and 38% on Ag2); and the lowest mode of the waves that double the cell, at the zone-boundary point q = (1, 0, 0) ≡ (0, 1, 0), is 16 cm⁻¹, with 84% of its kinetic energy on Ag (40% on Ag2 and 40% on Ag3). Under 40 cm⁻¹ the fit can be off by tens of cm⁻¹, and can hide a weak instability. A mode can be low because its atoms are heavy, so these shares needn't show which atom is held most loosely.", "At 600 K its phonons are strongly damped. Heat then also shifts their frequencies, which is left out, and can change the value by a third or more.", "A separate calculation of its harmonic spectrum, by frozen waves, found no imaginary mode at its own wavevectors."]}, "run_times": {"this_property": ["Drawing of randomly displaced supercells: 2 s on 4 vCPUs (Intel Xeon).", "r²SCAN single point, 96 runs: from 7 s (40 atoms, 12 k-points) to 35 s (50 atoms, 16 k-points) on 16 vCPUs, summing to 21 min.", "r²SCAN single point, 50 runs: from 32 s (30 atoms, 9 k-points) to 59 s (30 atoms, 18 k-points) on 4 vCPUs (Intel Xeon), summing to 37 min.", "r²SCAN DFPT permittivity and Born charges with their ground state (10 atoms, 150 k-points, further k-points of its own for the field's response): 84 s on 16 vCPUs (Intel Xeon).", "phono3py and FourPhonon, phonon Boltzmann transport with three-phonon scattering and randomly sampled four-phonon processes, after a fit of force constants to given forces (10 atoms, 990 three-phonon q-points): 12 min on 16 vCPUs (AMD EPYC).", "Together these used 11 vCPU-hours."]}}